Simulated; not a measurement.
{"formula": "La2Si3O9", "space_group": "C2/m", "property": "electric field gradients and quadrupole couplings", "method": {"name": "r²SCAN", "program": "dft", "known_error": "In our tests on 74 crystals, 83 quadrupole couplings of various elements lay typically 10% from the measured ones, and within 25% four times in five, though small ones can be far off."}, "notes": ["The gradients are for atoms at rest. Vzz is the tensor's principal value of largest size. A coupling is the size of eQVzz/h, for the isotope's tabulated quadrupole moment Q (Stone, IAEA, INDC(NDS)-0833, 2021). A site's number counts its element's sites in the structure's order.", "The remaining notes are on the crystal's structure and ground state.", "The gap in r²SCAN is typically 20 to 30% too narrow, by our tests."], "caution": "Some of these results are doubtful; see the notes after them.", "structure": {"cell": {"a": 16.621, "b": 5.489, "c": 7.393, "beta": 111.34}, "sites": [["La", "4i", 0.1135, 0, 0.7141], ["La", "4i", 0.2102, 0, 0.3296], ["Si", "4g", 0, 0.2367, 0], ["Si", "4i", 0.3314, 0, 0.9566], ["Si", "4i", 0.4316, 0, 0.5732], ["O", "4h", 0, 0.2976, 0.5], ["O", "4i", 0.0222, 0, 0.1703], ["O", "4i", 0.2635, 0, 0.7375], ["O", "4i", 0.2877, 0, 0.1155], ["O", "4i", 0.4761, 0, 0.8238], ["O", "8j", 0.1083, 0.2541, 0.0134], ["O", "8j", 0.1436, 0.2792, 0.4876]], "relaxed_in": "r²SCAN", "starting_structure": "a calculated one from the Materials Project"}, "values": {"sites": {"La1": {"Vzz_1e21_V_per_m2": -18.9, "asymmetry": 0.13, "Vzz_axis": "at 35° to its shortest bond (to O)", "isotope": "139La", "quadrupole_coupling_size_MHz": 94.4, "highest_NQR_line_MHz": 20.2}, "La2": {"Vzz_1e21_V_per_m2": -19.1, "asymmetry": 0.16, "Vzz_axis": "towards a neighbouring O", "isotope": "139La", "quadrupole_coupling_size_MHz": 95.3, "highest_NQR_line_MHz": 20.4}, "Si1": {"Vzz_1e21_V_per_m2": 0.63, "asymmetry": 0.79}, "Si2": {"Vzz_1e21_V_per_m2": -2.68, "asymmetry": 0.8}, "Si3": {"Vzz_1e21_V_per_m2": 3.88, "asymmetry": 0.12}, "O1": {"Vzz_1e21_V_per_m2": 3.65, "asymmetry": 0.2, "isotope": "17O", "quadrupole_coupling_size_MHz": 2.26, "highest_NQR_line_MHz": 0.673}, "O2": {"Vzz_1e21_V_per_m2": 6.59, "asymmetry": 0.65, "isotope": "17O", "quadrupole_coupling_size_MHz": 4.08, "highest_NQR_line_MHz": 1.14}, "O3": {"Vzz_1e21_V_per_m2": 3.5, "asymmetry": 0.58, "isotope": "17O", "quadrupole_coupling_size_MHz": 2.16, "highest_NQR_line_MHz": 0.613}, "O4": {"Vzz_1e21_V_per_m2": 3.1, "asymmetry": 0.13, "isotope": "17O", "quadrupole_coupling_size_MHz": 1.92, "highest_NQR_line_MHz": 0.574}, "O5": {"Vzz_1e21_V_per_m2": -10.7, "asymmetry": 0.39, "isotope": "17O", "quadrupole_coupling_size_MHz": 6.65, "highest_NQR_line_MHz": 1.94}, "O6": {"Vzz_1e21_V_per_m2": 6.59, "asymmetry": 0.45, "isotope": "17O", "quadrupole_coupling_size_MHz": 4.08, "highest_NQR_line_MHz": 1.18}, "O7": {"Vzz_1e21_V_per_m2": 4.48, "asymmetry": 0.52, "isotope": "17O", "quadrupole_coupling_size_MHz": 2.77, "highest_NQR_line_MHz": 0.794}}}, "ground_state": {"method": "r²SCAN", "program": "dft", "energy_above_hull_meV_per_atom": 72, "magnetic_order": "none"}, "notes_on_the_results": {"notes": ["Where the asymmetry is near 1, Vzz's sign and axis say little.", "The remaining notes are on the crystal's structure and ground state.", "The crystal's relaxation began in space group P-1 with 28 atoms in the primitive cell, and ended within 0.03 Å of the higher symmetry of space group C2/m.", "Another structure of this formula, one from the Materials Project in space group P6_3/m, lies 29 meV per atom below the crystal."]}, "run_times": {"this_property": ["r²SCAN single point with electric field gradients (28 atoms, 128 k-points): 18 s on 16 vCPUs (AMD EPYC)."]}}